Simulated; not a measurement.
{"formula": "Ca6GaSn2", "space_group": "P-62m", "property": "Bader charges", "method": {"name": "r²SCAN, with Bader's analysis of the density", "program": "our DFT code", "known_error": "In our tests on over 100 crystals, our DFT code's and VASP's mean charges of an element differed by 0.01 e in the median, and by about 0.3 e at most, in perchlorates, where our DFT code's match a calculation with all the electrons."}, "notes": ["Sites are numbered by element in the order of the structure's list, and are given only where an element's atoms differ by 0.05 e or more.", "A Bader charge is not an oxidation state: in a salt it's usually smaller, and in an alloy it also counts how the atoms share the space.", "Our own script averages the atoms' charges, and gives any maximum of the density on a bond between two like atoms of a non-metal or metalloid to those atoms.", "Electrons between the atoms, as in an electride, count as an atom's unless the density has a maximum there.", "The values leave out spin–orbit coupling."], "values": {"mean_charges_e": {"Ca": 1.3, "Ga": -2.79, "Sn": -2.5}, "charges_of_unlike_sites_e": {"Ca1": 1.33, "Ca2": 1.27}, "mean_basin_volumes_Å3": {"Ca": 17.4, "Ga": 57.2, "Sn": 60.2}}, "structure": {"cell": {"a": 8.495, "c": 4.513}, "sites": [["Ca", "3f", 0.4094, 0, 0], ["Ca", "3g", 0.7487, 0, 0.5], ["Ga", "1a", 0, 0, 0], ["Sn", "2d", "1/3", "2/3", 0.5]], "relaxed_in": "r²SCAN", "starting_structure": "a calculated one from the Alexandria database"}, "ground_state": {"method": "r²SCAN", "program": "our DFT code", "energy_above_hull_meV_per_atom": 41, "magnetic_order": "none"}, "run_times": {"this_property": ["Our DFT code, r²SCAN single point with Bader charges (9 atoms, 396 k-points): 34 s on 4 vCPUs (AMD EPYC)."]}}